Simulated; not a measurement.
{"formula": "AlN", "space_group": "P6_3mc", "property": "doping limits", "method": {"name": "r²SCAN supercells of the charged native defects, at one k-point, corrected for their size, and set against HSE06's band edges, with the energies of some that come near setting a limit from a larger supercell of 156 atoms", "program": "VASP 6.6.1, with our DFT code for the band edges and the permittivity, and pydefect 0.10.1 for the correction", "known_error": "Where two crystals' limits differed by 0.75 eV or more, the one with the lower value had reached the higher measured carrier density in 26 of 26 p-type pairs, mostly against three oxides, and 36 of 47 n-type ones, and in wide gaps the limits can be too hopeful by 0.7 eV or more."}, "notes": ["The limits are from vacancies of Al and N; interstitial Al and N; the antisites N on Al and Al on N. Net charges are in brackets, with any spin. With its electrons paired, each is taken at its usual charges, or, if it has none, at growing charges of both signs, up to one that is too great for it, and beyond 4 only as far as its ions' full charges lead. Unpaired electrons are tried where one of those states has a level for them. A listed state needn't be the defect's stable one anywhere in the gap, and at a high charge may include carriers that the host traps beside it. The supercell has 64 atoms, and its images lie 9.6 Å apart. There, at one mean-value k-point, away from Γ, VASP relaxed 68 defect structures with PBEsol, and then, with r²SCAN, each defect's best at each charge that it held. A relaxation stops, often at its first step in the second functional, once it is predicted to gain under 4 meV more in the first or 8 meV in the second, and that gain is counted. One that runs out of steps may have up to 50 meV left. The size correction (after Kumagai and Oba) uses a static permittivity of 7.7 to 9.1 by axis.", "A limit is the Fermi level at which the first of these native defects costs nothing, and says nothing of whether a dopant dissolves or is shallow.", "The remaining notes are on the crystal's structure and ground state.", "The gap in r²SCAN is typically 20 to 30% too narrow, by our tests."], "caution": "The crystal's structure or ground state is in some doubt; see the notes after the results.", "values": {"host_band_gap_eV": 5.6, "p_type_limit_above_valence_band_eV": 0.23, "n_type_limit_below_conduction_band_eV": -0.21, "growth_for_these_limits": "the best for each doping"}, "structure": {"cell": {"a": 3.107, "c": 4.979}, "sites": [["Al", "2b", "1/3", "2/3", 0], ["N", "2b", "1/3", "2/3", 0.3816]], "relaxed_in": "r²SCAN", "starting_structure": "a measured one from the Crystallography Open Database"}, "ground_state": {"method": "r²SCAN", "program": "our DFT code", "energy_above_hull_meV_per_atom": 0, "magnetic_order": "none"}, "notes_on_the_results": {"notes": ["Aligned by the mean electrostatic potential, HSE06's valence-band top lies 0.67 eV below r²SCAN's, and its conduction-band bottom 0.02 eV above r²SCAN's, whose gap is 4.91 eV with the supercell's settings. The chemical potentials are bounded by the crystal's competing phases, calculated in our DFT code with r²SCAN at 0 K, and by N₂ at 1000 K and 1 bar, with free energies from CODATA and the NIST-JANAF tables. Any lower form of its own formula is ignored.", "With r²SCAN, VASP also relaxed the defects that come within 0.2 eV of setting a limit in a larger supercell, of 156 atoms whose images lie 12.3 Å apart, and corrected them likewise. That changed their energies by −0.06 eV for the N vacancy (3+) and −0.12 eV for the Al vacancy (3−). The results include those changes, while the structures and the other defects' energies are the first cell's. The first cell alone gave a p-type limit of 0.21 eV and an n-type limit of −0.25 eV. In our tests, doubling the cell once more moved such defects' pinning levels by 0.03 eV on average, either way, and by 0.16 at most.", "p-type limit: 0.23 eV, counted from the valence-band top into the gap. With the Fermi level there, the N vacancy (3+) costs nothing. This is in the growth that favours p-type doping most, with chemical potentials, counted from the elements at 0 K, of −2.23 eV for Al and −1.03 eV for N, in equilibrium with N₂ gas at 1000 K and 1 bar.", "In that growth, with the Fermi level at the valence-band top, the formation energies, in the order in which the donors would pin it, are −0.68 eV for the N vacancy (3+), 0.01 eV for interstitial Al (3+), 0.17 eV for the N vacancy (2+, spin 1/2), 0.99 eV for Al on N (4+), 1.39 eV for Al on N (5+, spin 1/2), 2.72 eV for Al on N (6+), 3.25 eV for interstitial N (3+), 1.20 eV for the N vacancy (+), 3.72 eV for Al on N (3+, spin 1/2), 3.16 eV for interstitial N (2+, spin 1/2), 4.98 eV for interstitial Al (2+, spin 1/2), 5.62 eV for N on Al (2+), 6.94 eV for Al on N (2+), 3.66 eV for interstitial N (+, spin 1), 6.90 eV for N on Al (+, spin 1/2) and 10.24 eV for Al on N (+, spin 1/2). Where a defect costs more at a greater charge, by these energies it never takes that charge with the Fermi level in the gap. Around the N vacancy (3+), its 4 nearest Al (at first 1.89 Å away) move by 0.4 to 0.6 Å outwards.", "n-type limit: −0.21 eV, counted from the conduction-band bottom into the gap, and so inside the band. Only with the Fermi level there would the Al vacancy (3−) cost nothing. In a gap this wide, the error in that edge leaves it open whether n-type doping is hindered. This is in the growth that favours n-type doping most, with chemical potentials, counted from the elements at 0 K, of 0.00 eV for Al and −3.26 eV for N, in equilibrium with elemental Al.", "In that growth, with the Fermi level at the conduction-band bottom, the formation energies, in the order in which the acceptors would pin it, are 0.63 eV for the Al vacancy (3−), 2.67 eV for the N vacancy (3−), 3.61 eV for the N vacancy (4−, spin 1/2), 2.32 eV for the N vacancy (2−, spin 1/2), 4.46 eV for interstitial N (3−), 9.58 eV for N on Al (6−), 3.23 eV for the Al vacancy (2−, spin 1/2), 8.75 eV for N on Al (5−, spin 1/2), 7.08 eV for N on Al (4−), 8.60 eV for Al on N (4−), 7.36 eV for Al on N (3−, spin 1/2), 7.42 eV for N on Al (3−, spin 1/2), 2.61 eV for the N vacancy (−), 5.83 eV for interstitial N (2−, spin 1/2), 6.51 eV for Al on N (2−), 9.64 eV for N on Al (2−), 5.31 eV for interstitial N (−), 7.37 eV for Al on N (−, spin 1/2) and 11.20 eV for N on Al (−, spin 1/2). Where a defect costs more at a greater charge, by these energies it never takes that charge with the Fermi level in the gap. Around the Al vacancy (3−), its 4 nearest N (at first 1.89 Å away) move about 0.2 Å outwards.", "HSE06 often falls short in a gap this wide. DD-RSH-CAM, a hybrid whose exact exchange follows the crystal's screening in r²SCAN, puts the band edges 6.5 eV apart, by our DFT code and without spin–orbit coupling. With its edges in place of HSE06's, the same defects would give a p-type limit of 0.87 eV and an n-type limit of 0.02 eV. In our tests on four oxides and nitrides, published n-type limits lay within about 0.2 eV of DD-RSH-CAM's, and three p-type ones between the two hybrids'.", "N on Al (4+) and N on Al (3+) are left out, since each doesn't hold that charge here, and takes electrons from the valence band or from distant atoms. Whether a defect holds a charge was tested only in PBEsol or r²SCAN, so a state that is left out might be held with the Fermi level between r²SCAN's band edge and HSE06's. The p-type limit lies beyond r²SCAN's own band edge, so such a state could pin the Fermi level sooner. A hole or an electron in a wide orbital that is made of a band's own states is taken to move with that band's edge from r²SCAN to HSE06. The formation energies above include that change, which is 0.02 eV for interstitial Al (2+, spin 1/2).", "The remaining notes are on the crystal's structure and ground state.", "Only estimates put some other structures of this formula higher, so one may still be lower. They rest partly on a stored DFT result in our DFT code's r²SCAN, and partly on structures that a learned potential relaxed, and DFT didn't."]}, "run_times": {"this_property": ["Our DFT code, r²SCAN single point (4 atoms, 320 k-points): 4 s on 4 vCPUs (AMD EPYC).", "Our DFT code, HSE06 single point (4 atoms, 144 k-points): 3 s on 16 vCPUs (AMD EPYC).", "Our DFT code, r²SCAN single point with band energies (4 atoms, 600 k-points, bands at 4 k-points): 4 s on 4 vCPUs (AMD EPYC).", "Our DFT code, r²SCAN DFPT Γ-point phonons, permittivity and Born charges with their ground state (4 atoms, 320 k-points, 320-point k-mesh for the density and further k-points of its own for the field's response): 8 s on 4 vCPUs (Intel Xeon).", "pydefect, finite-size charge corrections, 106 runs: 2 to 3 s each on 4 vCPUs, summing to 3.6 min.", "Our DFT code, r²SCAN DFPT permittivity and Born charges with their ground state (4 atoms, 320 k-points, 320-point k-mesh for the density and further k-points of its own for the field's response): 12 s on 4 vCPUs (Intel Xeon).", "Our DFT code, RPA@r²SCAN dielectric matrix at one q-point with its ground state (4 atoms, 18 k-points, 374 empty bands, 150 eV screening cutoff): 3 s on 4 vCPUs (AMD EPYC).", "Our DFT code, DD-RSH-CAM single point (4 atoms, 144 k-points): 3 s on 16 vCPUs (AMD EPYC).", "Its runs, timed or not, include those on the perfect crystal, and any on an element, but not those behind its hull of competing phases."]}}